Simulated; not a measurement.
{"formula": "Zr4Ru7Ge6", "space_group": "Im-3m", "property": "electron–phonon coupling and superconductivity", "method": {"name": "An attempt at harmonic phonons and their coupling to the electrons by linear response in r²SCAN, without spin–orbit coupling, and then at the isotropic Eliashberg equations, with an assumed μ* of 0.13, the conventional value (arXiv:cond-mat/9604124), which we take at the phonons' root mean square energy", "program": "dft"}, "notes": ["The DFT code relaxed the crystal again in r²SCAN, where its volume is the same. Linear response gave its harmonic phonons and their coupling to the electrons, on a mesh that stands for a supercell 14 Å wide. The electrons' smearing of 0.4 eV, with which the phonons were calculated, can hide a weak charge-density wave. For the sums over the Fermi surface, the phonons and their coupling were interpolated onto a much denser mesh."], "caution": "Some of these results are doubtful; see the notes after them.", "values": {"electron_phonon_coupling_lambda": null, "superconducting_temperature_K": null}, "structure": {"cell": {"a": 8.137}, "sites": [["Zr", "8c", 0.25, 0.25, 0.25], ["Ru", "2a", 0, 0, 0], ["Ru", "12d", 0.25, 0, 0.5], ["Ge", "12e", 0.3094, 0, 0]], "relaxed_in": "r²SCAN", "starting_structure": "a calculated one from the Alexandria database"}, "ground_state": {"method": "r²SCAN", "program": "dft", "energy_above_hull_meV_per_atom": 0, "magnetic_order": "none"}, "notes_on_the_results": {"notes": ["No value is given. It is a semimetal or a poor metal, with a plasma energy of 0.5 eV in r²SCAN, whose few carriers depend too much on the functional and the mesh.", "The run's numbers follow all the same. They may be far off.", "Coupling: λ = 0.12, with 0.18 states per eV per atom at r²SCAN's Fermi level. The density of states is averaged over much less than 0.1 eV, and a mean over that range differs from it. The phonons that couple have a logarithmic mean of 19.7 meV and a root mean square of 22.3 meV, so λ⟨ω²⟩ = 60 meV². That product goes inversely as the mass of the atoms that move, so it weighs light atoms most, and compares the strength of scattering only between crystals of like masses. The highest phonon is 36.4 meV.", "Phonons under 22.1 meV give half of λ. By wavevector, the 3% of the zone that couples most strongly gives half. The three lowest of the 51 branches give 6%. By the atoms that move, Zr gives 0.02, Ru gives 0.05 and Ge gives 0.04.", "Transition: the isotropic Eliashberg equations give none down to 0.1 K with an assumed repulsion of μ* = 0.13, or even 0.10.", "The coupling makes the electrons 1 + λ = 1.12 times as heavy, and with that their heat capacity over the temperature is γ = 7.91 mJ/(mol K²) per formula unit. The bands alone give a plasma energy of E = 0.5 eV and a Fermi speed of v = 0.09 × 10⁶ m/s, in the mean over directions. With no isotropic transition, no gap, penetration depth or coherence length is given.", "With an eighth of the points on the mesh for the Fermi surface, λ comes out 3% higher. The density of states on the mesh for the Fermi surface is 18% below the converged one, so λ is probably about as much too low. The figure that is given for the states at the Fermi level is the converged one, and not the mesh's. The phonons' own mesh wasn't refined."], "on_the_method": {"known_error": "In our tests on 39 superconductors it gave 0.3 to 5.5 times the measured transition temperature, and typically 1.3 times, on 20 its λ was typically 1.5 times the value inferred from experiment, and a few metals that hardly superconduct, or don't, got transitions of up to 12 K. Those runs had passed the checks that this one failed."}}, "run_times": {"this_property": ["r²SCAN single point, 2 runs (17 atoms): 10 s (32 k-points) and 26 s (7×7×7 k-mesh) on 4 vCPUs (Intel Xeon).", "r²SCAN relaxation (17 atoms, 6×6×6 k-mesh, 2 steps): 9 s on 16 vCPUs (Intel Xeon).", "r²SCAN DFPT electron–phonon coupling with its ground state, Boltzmann resistivity and Eliashberg equations (17 atoms, 4×4×4 k-mesh, 2×2×2 q-mesh, 12×12×12 fine k- and q-mesh): 21 min on 60 vCPUs (Intel Xeon).", "Together these used 21 vCPU-hours."]}}